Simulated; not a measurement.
{"formula": "Mg9Si5", "space_group": "P6_3/m", "property": "lattice thermal conductivity", "of": {"temperature_K": 300}, "method": {"name": "the phonons' Boltzmann equation with three-phonon, four-phonon and isotope scattering but none by electrons, and wave-like tunnelling between branches, on forces from r²SCAN", "program": "The DFT code, phono3py 4.13 and FourPhonon 1.3, with our own scripts for the force constants", "known_error": "In our test of r²SCAN near 300 K on 44 crystals that are bonded in three dimensions, it lay typically 13% above single crystals' measured values and 50% above polycrystals', and one in ten was off by a factor of 2. None of those was a metal or a magnet, or held hydrogen."}, "notes": ["The conductivity is a mean over directions, for the perfect lattice as it is at 0 K, whether or not that survives to this temperature.", "The force constants were fitted to the forces in 50 randomly displaced supercells, without the long-range forces of Born charges, for which the crystal's gap in r²SCAN is too narrow.", "The strongest bonds set the cubic forces' share, which says little of a loosely held atom.", "The carriers' medians are weighted by the heat that each mode carries, and that of the free path needn't be the product of the other two. These medians follow whichever modes still carry the heat, so more scattering can raise them.", "Branches are counted from the lowest at each wavevector.", "The phonons' mesh has 245 wavevectors, and a listed mode's share of the heat is that of all its equivalent wavevectors together. The modes nearest Γ also stand for the longer waves that the mesh misses, so their shares, and those of the lowest frequencies, depend on the mesh.", "Tunnelling between branches is in the conductivity, and is left out of the shares of the heat and of the medians.", "The grains' walls are taken to scatter every phonon.", "As calculated, the crystal has no gap, or one of under 0.1 eV. Heat that electrons carry, which is most of a good metal's, is left out, and so is their scattering of phonons.", "An element's sites are numbered in the order in which the structure lists them.", "The heat capacity and the diffusivity too are the vibrations' alone.", "Wavevectors q are in the reciprocal axes of the conventional cell."], "caution": "The crystal's structure or ground state is in some doubt; see the notes after the results.", "values": {"conductivity_W_per_m_K": 2.5, "conductivity_by_axis_W_per_m_K": {"a": 2.5, "b": 2.5, "c": 2.6}, "isotopically_pure_conductivity_W_per_m_K": 2.6, "conductivity_in_100_nm_grains_W_per_m_K": 2.0, "frequency_below_which_heat_is_carried_in_100_nm_grains_cm-1": {"50%": 73, "90%": 226}, "percent_of_heat_by_the_lowest_three_branches_in_100_nm_grains": 57, "lattice_thermal_diffusivity_mm2_per_s": 1.3, "isochoric_heat_capacity_MJ_per_m3_K": 1.94, "heat_carriers": {"median_free_path_nm": 21, "median_speed_km_per_s": 4.2, "median_lifetime_ps": 4.1, "percent_of_heat_capacity_that_carries_half_the_heat": 0.46}, "frequency_below_which_heat_is_carried_cm-1": {"50%": 60, "90%": 198}, "percent_of_heat_by_frequency_cm-1": {"0 to 50": 30, "50 to 75": 32, "75 to 100": 12, "100 to 125": 9, "125 to 150": 4, "150 to 175": 2, "175 to 200": 2, "200 to 225": 2, "225 to 250": 5, "over 250": 3}, "percent_of_heat_by_branch": {"1": 17, "2": 26, "3": 24, "4": 3, "5": 4, "6": 5, "7 to 84": 21}, "modes_that_carry_the_most_heat": [{"branch": 3, "at": "q = (1/7, 0, 0)", "equivalent_wavevectors": 6, "frequency_cm-1": 59, "speed_km_per_s": 7.4, "lifetime_ps": 11, "percent_of_heat": 11.4}, {"branch": 2, "at": "q = (1/7, 0, 1/5)", "equivalent_wavevectors": 12, "frequency_cm-1": 43, "speed_km_per_s": 4.6, "lifetime_ps": 14, "percent_of_heat": 8.7}, {"branch": 2, "at": "q = (1/7, 0, 0)", "equivalent_wavevectors": 6, "frequency_cm-1": 36, "speed_km_per_s": 4.5, "lifetime_ps": 17, "percent_of_heat": 6.5}, {"branch": 1, "at": "q = (1/7, 0, 1/5)", "equivalent_wavevectors": 12, "frequency_cm-1": 40, "speed_km_per_s": 4.2, "lifetime_ps": 10, "percent_of_heat": 5.5}, {"branch": 3, "at": "q = (0, 0, 1/5)", "equivalent_wavevectors": 2, "frequency_cm-1": 41, "speed_km_per_s": 7.4, "lifetime_ps": 23, "percent_of_heat": 5.3}, {"branch": 3, "at": "q = (1/7, 0, 1/5)", "equivalent_wavevectors": 12, "frequency_cm-1": 63, "speed_km_per_s": 6.0, "lifetime_ps": 3.5, "percent_of_heat": 3.8}, {"branch": 2, "at": "q = (1/7, 0, 2/5)", "equivalent_wavevectors": 12, "frequency_cm-1": 58, "speed_km_per_s": 4.0, "lifetime_ps": 7.5, "percent_of_heat": 2.8}, {"branch": 6, "at": "q = (1/7, 1/7, 0)", "equivalent_wavevectors": 6, "frequency_cm-1": 100, "speed_km_per_s": 6.7, "lifetime_ps": 4.0, "percent_of_heat": 2.2}], "heat_capacity_weighted_anharmonic_linewidth_percent_of_frequency": 2.9, "cubic_forces_at_classical_thermal_displacements_percent_of_harmonic": 21, "four_phonon_percent_of_heat_carrying_phonons_scattering": 6, "tunnelling_percent_of_conductivity": 21}, "structure": {"cell": {"a": 7.14, "c": 12.289}, "sites": [["Mg", "6h", 0.3457, 0.0719, 0.25], ["Mg", "12i", 0.0841, 0.6787, 0.0832], ["Si", "2c", "1/3", "2/3", 0.25], ["Si", "4e", 0, 0, 0.1006], ["Si", "4f", "1/3", "2/3", 0.587]], "relaxed_in": "r²SCAN", "starting_structure": "a calculated one from the Materials Project"}, "ground_state": {"method": "r²SCAN", "program": "dft", "energy_above_hull_meV_per_atom": 70, "magnetic_order": "none"}, "notes_on_the_results": {"notes": ["The conductivity would be 6% higher without four-phonon scattering, and unchanged in the relaxation-time approximation.", "Our own correction for the longest sound waves, which phono3py's mesh samples poorly, gives 14% of the conductivity.", "Tunnelling isn't calculated again for the mean values without four-phonon scattering, with one isotope of each element and in grains, but is held at 0.53 W/(m K).", "By the fitted force constants, the lowest optical mode at Γ is 68 cm⁻¹, moving the atoms mostly along c, with 81% of its kinetic energy on Si (75% on Si2) and 19% on Mg (18% on Mg2); and the lowest mode of the waves that double the cell, at A, is 46 cm⁻¹, moving the atoms mostly perpendicular to c, with 62% of its kinetic energy on Mg (40% on Mg2 and 21% on Mg1) and 38% on Si (17% on Si2 and 14% on Si3).", "A separate calculation of its harmonic spectrum, by frozen waves, found no imaginary mode at its own wavevectors.", "The remaining notes are on the crystal's structure and ground state.", "Learned potentials relaxed some other structures of this formula and put them higher, and DFT didn't calculate them, so one may still be lower.", "In r²SCAN, a gap as narrow as this crystal's is often half the real one, or less."]}, "run_times": {"this_property": ["Drawing of randomly displaced supercells: 2 s on 4 vCPUs (Intel Xeon).", "r²SCAN single point, 54 runs: from 14 s (84 atoms, 2×2×2 k-mesh) to 78 s (140 atoms, 16 k-points) on 16 vCPUs (AMD EPYC), summing to 35 min.", "phono3py and FourPhonon, phonon Boltzmann transport with three-phonon scattering and randomly sampled four-phonon processes, after a fit of force constants to given forces (28 atoms, 245 three-phonon q-points): 7.8 min on 16 vCPUs (AMD EPYC).", "Together these used 11 vCPU-hours."]}}